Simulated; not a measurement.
{"material": "ZrNi on Si(001)", "family": "metallic compounds on silicon and germanium", "design": {"semiconductor": "Si", "face": "(001)", "contact": "ZrNi"}, "name": "ZrNi on Si(001)", "semiconductor": "Si", "semiconductor_face": "(001)", "contact": "ZrNi", "contact_structure": "relaxed from COD 2310219", "contact_space_group": "Cmcm", "spin": "none, so any magnetic order is left out", "terminating_element": null, "segregated_element": null, "method": "Periodic cells of alternating semiconductor and contact, each with two interfaces and its own orientation of the contact, which takes the strain. The learned potential PET-MAD chose each cell's endings and arrangement. Our DFT code then relaxed all but the semiconductor's middle in r²SCAN (PAW, 480 eV). A barrier joins r²SCAN's Fermi level to the bulk's HSE06 band edges through the electrostatic potential in that middle, with spin–orbit coupling in the valence edge. It and the interface energy are means of the cell's two interfaces. The interface energy is against the bulk semiconductor and the strained contact, whose strain energy is the learned potential's, at the chemical potentials given, which are in the middle of any range that is left free, and against the pure element for any added atoms. That with no reservoir has each cell at the potentials that favour it least, of those that the two crystals allow. A relaxation has settled once its forces are under 0.12 eV/Å and the next step promises under 0.03 eV, or once they are under 0.35 eV/Å and two steps have gained under 0.03 eV.", "check_against_measurements": {"summary": "This method failed its comparison with measurements on such contacts. Against published barriers of 12 compound contacts on Si and Ge, half of them sputtered nitrides and most with one reading, it was 0.30 eV off (root mean square). The difference between two contacts was 0.36 eV off, which is worse than the 0.26 eV of predicting none, and had the right sign in only 7 of 18 pairs that differ by 0.2 eV or more. Three of the nitrides, including the worst miss, had an amorphous layer at the interface, which the calculation lacks, but it fails without them too. SiGe and interface energies are unchecked. So these values are this method's, and aren't known to be a real contact's.", "properties": {}}, "notes": ["every interface is clean and at 0 K; the search lets the outer 3 to 4 Å of each crystal mix, which for a reactive metal can take up most or all of the contact, as that may be only 11 Å thick", "the search is short and can miss the lowest arrangement, and the barriers have no image lowering or band bending", "the k-mesh is shifted to leave out the zone's centre, so states at a band's very edge aren't sampled; a negative barrier means that the Fermi level lies in the band, and its size is rough", "VASP supplied the band edges' small steps from the k-mesh to the true extrema, and the spin–orbit shift"], "caution": "Some of these results are doubtful; see the notes after them.", "electron_barrier_eV": 0.42, "hole_barrier_eV": 0.7, "hse06_band_gap_eV": 1.12, "interface_energy_J_per_m2": -0.35, "interface_energy_with_no_reservoir_J_per_m2": -0.35, "values_are": "means over the cells", "cells_without_a_result": 0, "barrier_standard_error_eV": 0.14, "barrier_standard_error_is": "from the 0.14 eV by which such a contact's cells usually scatter", "chemical_potentials_against_the_elements_eV": {"Si": 0.0, "Zr": -0.46, "Ni": -0.46}, "cells": [{"contact_face": "(110)", "contact_strains_percent": [3.2, 1.1], "area_angstrom2": 88.8, "formula": "Ni33Si107Zr33", "electron_barrier_eV": 0.42, "hole_barrier_eV": 0.7, "interface_energy_J_per_m2": -0.35, "k_mesh": [6, 2, 1], "largest_force_eV_per_angstrom": 0.06, "relaxation_settled": true, "thickest_mixed_layer_angstrom": 4.4, "contact_atoms": 66, "contact_atoms_over_3.6_angstrom_from_the_semiconductors": 18, "structure_from_the_learned_potential": {"lattice_angstrom": [[3.846, 3.846, 0.0], [-11.539, 11.539, 0.0], [0.738, -1.989, 35.19]], "species": ["Zr", "Zr", "Zr", "Zr", "Ni", "Ni", "Ni", "Ni", "Ni", "Si", "Si", "Ni", "Ni", "Zr", "Si", "Zr", "Ni", "Si", "Si", "Zr", "Zr", "Zr", "Zr", "Si", "Si", "Ni", "Si", "Zr", "Si", "Si", "Si", "Zr", "Ni", "Si", "Si", "Si", "Si", "Si", "Si", "Si", "Si", "Si", "Si", "Si", "Si", "Si", "Si", "Si", "Si", "Si", "Si", "Si", "Si", "Si", "Si", "Si", "Si", "Si", "Si", "Si", "Si", "Si", "Si", "Si", "Si", "Si", "Si", "Si", "Si", "Si", "Si", "Si", "Si", "Si", "Si", "Si", "Si", "Si", "Si", "Si", "Si", "Si", "Si", "Si", "Si", "Si", "Si", "Si", "Si", "Si", "Si", "Si", "Si", "Si", "Si", "Si", "Si", "Si", "Si", "Si", "Si", "Si", "Si", "Si", "Si", "Si", "Si", "Si", "Si", "Si", "Si", "Si", "Si", "Si", "Si", "Si", "Si", "Si", "Si", "Si", "Si", "Zr", "Ni", "Si", "Si", "Ni", "Ni", "Zr", "Si", "Si", "Ni", "Ni", "Si", "Si", "Ni", "Ni", "Zr", "Zr", "Zr", "Si", "Zr", "Si", "Zr", "Zr", "Zr", "Ni", "Ni", "Ni", "Ni", "Ni", "Ni", "Ni", "Ni", "Zr", "Zr", "Zr", "Zr", "Zr", "Zr", "Zr", "Zr", "Ni", "Ni", "Ni", "Ni", "Ni", "Ni", "Ni", "Ni", "Zr", "Zr", "Zr", "Zr"], "cartesian_positions_angstrom": [[-7.482, 7.866, -15.002], [-4.427, 4.703, -14.976], [-1.555, 2.461, -14.985], [-9.974, 10.391, -14.977], [-5.528, 9.637, -14.264], [0.827, 4.033, -14.927], [-5.179, 7.103, -14.063], [-2.504, 6.541, -13.939], [0.71, 1.479, -13.883], [2.971, 3.568, -14.01], [-0.183, 5.962, -13.723], [-8.23, 12.755, -13.616], [-7.921, 10.1, -13.096], [-3.203, 9.072, -13.045], [-2.703, 4.371, -12.831], [-5.637, 11.702, -12.574], [-0.5, 3.833, -12.852], [-0.874, 1.496, -12.197], [-4.101, 6.485, -12.234], [-6.147, 8.405, -11.879], [-10.383, 10.979, -11.955], [1.63, 2.677, -11.594], [-1.272, 6.838, -11.441], [-7.975, 12.369, -11.299], [-4.116, 10.274, -10.816], [-5.755, 5.815, -10.791], [-7.897, 10.062, -10.638], [-1.548, 3.535, -10.414], [0.736, 5.154, -10.994], [-3.732, 5.081, -10.207], [0.059, 1.1, -9.916], [-3.864, 7.783, -9.616], [-7.799, 14.192, -9.9], [-5.856, 9.743, -9.203], [-5.839, 13.602, -9.016], [-9.543, 13.426, -8.773], [-1.857, 5.832, -8.913], [-5.843, 5.825, -8.633], [1.847, 5.445, -8.768], [-5.79, 11.607, -7.688], [-9.568, 11.501, -7.466], [-1.902, 3.796, -7.557], [-5.776, 7.861, -7.494], [-1.939, 7.673, -7.396], [1.893, 3.694, -7.309], [-7.746, 7.713, -6.195], [-7.63, 11.544, -6.15], [-3.807, 3.835, -6.144], [-3.879, 7.702, -6.086], [-11.494, 11.532, -6.097], [-0.059, 3.836, -6.078], [-7.693, 9.616, -4.76], [-7.693, 13.462, -4.76], [-3.846, 5.77, -4.76], [-3.846, 9.616, -4.76], [0.0, 1.923, -4.76], [0.0, 5.77, -4.76], [-5.77, 5.77, -3.4], [-5.77, 9.616, -3.4], [-1.923, 1.923, -3.4], [-1.923, 5.77, -3.4], [-9.616, 9.616, -3.4], [-9.616, 13.462, -3.4], [-5.77, 7.693, -2.04], [-5.77, 11.539, -2.04], [-1.923, 3.846, -2.04], [-1.923, 7.693, -2.04], [-9.616, 11.539, -2.04], [1.923, 3.846, -2.04], [-3.846, 3.846, -0.68], [-3.846, 7.693, -0.68], [-11.539, 11.539, -0.68], [0.0, 3.846, -0.68], [-7.693, 7.693, -0.68], [-7.693, 11.539, -0.68], [-3.846, 5.77, 0.68], [-3.846, 9.616, 0.68], [0.0, 1.923, 0.68], [0.0, 5.77, 0.68], [-7.693, 9.616, 0.68], [-7.693, 13.462, 0.68], [-1.923, 1.923, 2.04], [-1.923, 5.77, 2.04], [-9.616, 9.616, 2.04], [-9.616, 13.462, 2.04], [-5.77, 5.77, 2.04], [-5.77, 9.616, 2.04], [-1.923, 3.846, 3.4], [-1.923, 7.693, 3.4], [-9.616, 11.539, 3.4], [1.923, 3.846, 3.4], [-5.77, 7.693, 3.4], [-5.77, 11.539, 3.4], [-11.539, 11.539, 4.76], [0.0, 3.846, 4.76], [-7.693, 7.693, 4.76], [-7.693, 11.539, 4.76], [-3.846, 3.846, 4.76], [-3.846, 7.693, 4.76], [-0.02, 1.909, 6.126], [-0.028, 5.779, 6.118], [-7.68, 9.589, 6.128], [-7.677, 13.472, 6.12], [-3.846, 5.778, 6.114], [-3.832, 9.625, 6.141], [-9.62, 13.359, 7.454], [1.885, 5.754, 7.467], [-9.6, 9.662, 7.484], [-1.938, 5.928, 7.485], [-5.735, 5.814, 7.497], [-5.764, 9.578, 7.513], [-1.994, 3.968, 8.69], [1.917, 3.657, 8.843], [-5.83, 11.538, 8.796], [-9.467, 11.543, 8.94], [-1.948, 7.818, 8.957], [-5.605, 7.674, 8.944], [-3.871, 11.338, 10.019], [-7.627, 15.048, 10.202], [-0.099, 3.839, 10.198], [-3.84, 4.146, 10.252], [1.745, 5.789, 10.34], [-7.748, 12.697, 10.495], [-3.655, 7.812, 10.637], [-6.938, 10.604, 10.716], [-9.235, 10.525, 11.005], [1.871, 3.05, 11.487], [-5.764, 6.208, 11.457], [-0.848, 5.694, 11.632], [0.016, 1.421, 11.845], [-3.153, 5.785, 11.733], [-7.543, 8.787, 11.779], [-9.213, 12.438, 12.188], [-5.912, 12.42, 12.097], [-3.263, 3.431, 12.352], [-0.614, 3.464, 12.393], [-4.821, 10.019, 12.394], [-7.379, 14.363, 13.147], [1.562, 5.111, 13.439], [-6.457, 8.078, 13.54], [-3.702, 7.513, 13.635], [-0.734, 8.607, 13.683], [-7.707, 10.771, 13.73], [-1.718, 4.997, 14.194], [1.155, 2.024, 14.311], [-5.463, 12.367, 14.398], [-2.558, 9.831, 14.37], [0.337, 6.948, 14.958], [3.168, 3.935, 15.243], [0.652, 4.366, 15.794], [-2.073, 7.491, 15.462], [-5.165, 9.832, 15.0], [-7.999, 12.887, 15.405], [-1.273, 2.444, 16.26], [-4.273, 5.622, 16.287], [-6.971, 8.066, 16.16], [-9.911, 10.828, 16.217], [-0.804, 6.036, 17.125], [-3.68, 8.808, 17.03], [-6.42, 11.407, 16.842], [2.22, 2.798, 17.348], [-2.763, 4.006, 17.714], [-5.523, 6.966, 18.122], [-8.417, 9.472, 17.795], [0.283, 0.946, 17.928], [1.479, 5.27, 18.296], [-1.359, 8.21, 18.618], [-4.281, 10.92, 18.375], [-7.184, 13.836, 18.942], [-0.56, 3.482, 19.081], [-3.19, 6.161, 19.23], [-6.227, 9.166, 19.431], [-8.816, 11.549, 19.135]]}, "structure_relaxed_in_r2scan": {"lattice_angstrom": [[3.846, 3.846, 0.0], [-11.539, 11.539, 0.0], [0.749, -1.933, 35.122]], "species": ["Zr", "Zr", "Zr", "Zr", "Ni", "Ni", "Ni", "Ni", "Ni", "Si", "Si", "Ni", "Ni", "Zr", "Si", "Zr", "Ni", "Si", "Si", "Zr", "Zr", "Zr", "Zr", "Si", "Si", "Ni", "Si", "Zr", "Si", "Si", "Si", "Zr", "Ni", "Si", "Si", "Si", "Si", "Si", "Si", "Si", "Si", "Si", "Si", "Si", "Si", "Si", "Si", "Si", "Si", "Si", "Si", "Si", "Si", "Si", "Si", "Si", "Si", "Si", "Si", "Si", "Si", "Si", "Si", "Si", "Si", "Si", "Si", "Si", "Si", "Si", "Si", "Si", "Si", "Si", "Si", "Si", "Si", "Si", "Si", "Si", "Si", "Si", "Si", "Si", "Si", "Si", "Si", "Si", "Si", "Si", "Si", "Si", "Si", "Si", "Si", "Si", "Si", "Si", "Si", "Si", "Si", "Si", "Si", "Si", "Si", "Si", "Si", "Si", "Si", "Si", "Si", "Si", "Si", "Si", "Si", "Si", "Si", "Si", "Si", "Si", "Si", "Zr", "Ni", "Si", "Si", "Ni", "Ni", "Zr", "Si", "Si", "Ni", "Ni", "Si", "Si", "Ni", "Ni", "Zr", "Zr", "Zr", "Si", "Zr", "Si", "Zr", "Zr", "Zr", "Ni", "Ni", "Ni", "Ni", "Ni", "Ni", "Ni", "Ni", "Zr", "Zr", "Zr", "Zr", "Zr", "Zr", "Zr", "Zr", "Ni", "Ni", "Ni", "Ni", "Ni", "Ni", "Ni", "Ni", "Zr", "Zr", "Zr", "Zr"], "cartesian_positions_angstrom": [[-7.506, 7.875, -14.932], [-4.442, 4.697, -14.954], [-1.588, 2.421, -14.955], [-10.01, 10.381, -14.942], [-5.54, 9.636, -14.322], [0.819, 4.041, -14.88], [-5.19, 7.082, -14.078], [-2.543, 6.55, -13.945], [0.68, 1.479, -13.884], [2.964, 3.588, -13.963], [-0.245, 5.994, -13.67], [-8.248, 12.761, -13.666], [-7.936, 10.101, -13.213], [-3.216, 9.087, -13.026], [-2.753, 4.382, -12.811], [-5.67, 11.642, -12.555], [-0.59, 3.82, -12.898], [-0.881, 1.499, -12.156], [-4.129, 6.522, -12.213], [-6.179, 8.409, -11.89], [-10.327, 10.996, -11.962], [1.605, 2.697, -11.615], [-1.331, 6.768, -11.378], [-7.966, 12.428, -11.324], [-4.126, 10.281, -10.789], [-5.784, 5.794, -10.809], [-7.883, 10.138, -10.699], [-1.549, 3.56, -10.421], [0.743, 5.169, -10.908], [-3.775, 5.071, -10.229], [0.083, 1.121, -9.936], [-3.874, 7.768, -9.596], [-7.799, 14.236, -9.909], [-5.88, 9.708, -9.194], [-5.852, 13.622, -9.034], [-9.519, 13.448, -8.798], [-1.955, 5.797, -8.862], [-5.832, 5.828, -8.642], [1.921, 5.453, -8.744], [-5.799, 11.608, -7.722], [-9.564, 11.516, -7.484], [-1.891, 3.77, -7.536], [-5.782, 7.859, -7.469], [-1.929, 7.671, -7.386], [1.896, 3.689, -7.301], [-7.771, 7.705, -6.198], [-7.634, 11.55, -6.157], [-3.793, 3.83, -6.137], [-3.875, 7.701, -6.083], [-11.487, 11.536, -6.097], [-0.052, 3.839, -6.065], [-7.693, 9.616, -4.76], [-7.693, 13.462, -4.76], [-3.846, 5.77, -4.76], [-3.846, 9.616, -4.76], [0.0, 1.923, -4.76], [0.0, 5.77, -4.76], [-5.77, 5.77, -3.4], [-5.77, 9.616, -3.4], [-1.923, 1.923, -3.4], [-1.923, 5.77, -3.4], [-9.616, 9.616, -3.4], [-9.616, 13.462, -3.4], [-5.77, 7.693, -2.04], [-5.77, 11.539, -2.04], [-1.923, 3.846, -2.04], [-1.923, 7.693, -2.04], [-9.616, 11.539, -2.04], [1.923, 3.846, -2.04], [-3.846, 3.846, -0.68], [-3.846, 7.693, -0.68], [-11.539, 11.539, -0.68], [0.0, 3.846, -0.68], [-7.693, 7.693, -0.68], [-7.693, 11.539, -0.68], [-3.846, 5.77, 0.68], [-3.846, 9.616, 0.68], [0.0, 1.923, 0.68], [0.0, 5.77, 0.68], [-7.693, 9.616, 0.68], [-7.693, 13.462, 0.68], [-1.923, 1.923, 2.04], [-1.923, 5.77, 2.04], [-9.616, 9.616, 2.04], [-9.616, 13.462, 2.04], [-5.77, 5.77, 2.04], [-5.77, 9.616, 2.04], [-1.923, 3.846, 3.4], [-1.923, 7.693, 3.4], [-9.616, 11.539, 3.4], [1.923, 3.846, 3.4], [-5.77, 7.693, 3.4], [-5.77, 11.539, 3.4], [-11.539, 11.539, 4.76], [0.0, 3.846, 4.76], [-7.693, 7.693, 4.76], [-7.693, 11.539, 4.76], [-3.846, 3.846, 4.76], [-3.846, 7.693, 4.76], [0.005, 1.906, 6.14], [-0.004, 5.773, 6.117], [-7.683, 9.584, 6.125], [-7.686, 13.468, 6.116], [-3.84, 5.769, 6.109], [-3.806, 9.615, 6.126], [-9.602, 13.338, 7.497], [1.906, 5.724, 7.474], [-9.615, 9.614, 7.476], [-1.923, 5.906, 7.471], [-5.719, 5.792, 7.506], [-5.734, 9.526, 7.467], [-1.977, 3.944, 8.68], [1.868, 3.643, 8.893], [-5.746, 11.466, 8.723], [-9.544, 11.469, 8.933], [-1.917, 7.78, 8.957], [-5.566, 7.67, 8.942], [-3.847, 11.342, 10.011], [-7.673, 15.126, 10.259], [-0.139, 3.86, 10.245], [-3.815, 4.215, 10.246], [1.696, 5.809, 10.374], [-7.762, 12.891, 10.801], [-3.619, 7.81, 10.622], [-6.967, 10.771, 10.626], [-9.234, 10.64, 11.01], [1.788, 3.062, 11.47], [-5.761, 6.294, 11.47], [-0.916, 5.69, 11.656], [-0.065, 1.455, 11.913], [-3.186, 5.79, 11.756], [-7.455, 8.894, 11.678], [-9.326, 12.478, 12.298], [-5.821, 12.508, 12.096], [-3.369, 3.432, 12.338], [-0.692, 3.488, 12.425], [-4.815, 10.072, 12.351], [-7.403, 14.382, 13.17], [1.452, 5.082, 13.457], [-6.415, 8.172, 13.49], [-3.676, 7.59, 13.615], [-0.73, 8.722, 13.698], [-7.735, 10.819, 13.67], [-1.79, 5.03, 14.231], [1.068, 2.054, 14.392], [-5.55, 12.408, 14.43], [-2.587, 9.907, 14.322], [0.264, 6.954, 14.902], [3.152, 3.997, 15.259], [0.66, 4.419, 15.856], [-2.093, 7.575, 15.52], [-5.188, 9.836, 14.975], [-8.02, 12.928, 15.393], [-1.311, 2.552, 16.253], [-4.253, 5.707, 16.286], [-7.01, 8.109, 16.101], [-9.926, 10.857, 16.204], [-0.79, 6.112, 17.128], [-3.716, 8.895, 17.028], [-6.438, 11.43, 16.781], [2.237, 2.841, 17.327], [-2.767, 4.085, 17.742], [-5.579, 7.033, 18.065], [-8.441, 9.52, 17.768], [0.29, 1.003, 17.879], [1.501, 5.366, 18.272], [-1.385, 8.279, 18.564], [-4.315, 10.986, 18.354], [-7.142, 13.918, 18.877], [-0.487, 3.524, 19.037], [-3.206, 6.252, 19.191], [-6.258, 9.22, 19.397], [-8.821, 11.637, 19.108]]}}], "notes_on_the_results": {"notes": ["in its cell the two crystals have mixed, so the interface isn't abrupt: the barrier there is that of the mixed layer found, and not of the contact's own crystal and face, and the interface energy includes the heat of that reaction, as far as this thin cell and short search let it go"]}, "run_times": ["structure search with the learned potential PET-MAD, 4 runs (173 to 239 atoms): 1,024 to 1,109 s each on 16 vCPUs (AMD EPYC).", "r²SCAN relaxation in our DFT code (173 atoms): 495 s on 16 vCPUs (AMD EPYC).", "r²SCAN single point in our DFT code (173 atoms): 2,496 s on 16 vCPUs (Intel Xeon)."]}